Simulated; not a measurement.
{"formula": "ZrNiSn", "space_group": "P6_3mc", "property": "band gap", "method": {"name": "HSE06, without phonons or spin–orbit coupling, but for the values that name the coupling", "program": "dft", "known_error": "In our tests HSE06 closed several narrow gaps, of up to 0.3 eV, and an optical one of 0.75 eV. A zero can also be false where the real crystal has a lower symmetry."}, "values": {"band_gap_eV": 0.0, "band_gap_with_spin_orbit_eV": 0.0}, "measured": ["Measured on ZrNiSn (half-Heusler, F-43m): band gap 0.66 eV (single crystal, ARPES).", "Measured on ZrNiSn (F-43m): band gap 0.46 eV (activation of high-temperature resistivity)."], "structure": {"cell": {"a": 4.31, "c": 6.894}, "sites": [["Zr", "2a", 0, 0, 0], ["Ni", "2b", "1/3", "2/3", 0.1423], ["Sn", "2b", "1/3", "2/3", 0.7564]], "relaxed_in": "r²SCAN", "starting_structure": "a calculated one from the Open Quantum Materials Database"}, "ground_state": {"method": "r²SCAN", "program": "dft", "energy_above_hull_meV_per_atom": 111, "band_gap_eV": 0.0, "band_gap_with_spin_orbit_eV": 0.0, "magnetic_order": "none"}, "notes_on_the_results": {"notes": ["The valence and conduction bands overlap, by at least 0.56 eV.", "When HSE06 is made self-consistent with spin–orbit coupling, any gap is still under 0.05 eV.", "The remaining notes are on the crystal's structure and ground state.", "The crystal lies 111 meV per atom above another structure of this formula, one from the Materials Project in space group F-43m."]}, "run_times": {"this_property": ["HSE06 single point with band energies (6 atoms, 196 k-points, bands at 3 k-points): 41 s on 16 vCPUs (Intel Xeon).", "HSE06+SOC single point with band energies (6 atoms, 196 k-points, bands at 2 k-points): 11 min on 16 vCPUs (Intel Xeon).", "Together these used 3.2 vCPU-hours."]}}